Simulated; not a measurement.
{"formula": "AuSe2", "space_group": "Pma2", "property": "Mössbauer parameters", "of": {"nucleus": "197Au"}, "method": {"name": "r²SCAN", "program": "dft", "known_error": "Those of linear gold(I) were 11 to 38% too small, and those of square-planar gold(III) up to 1.9 mm/s off, most of all where the measured one is near zero."}, "notes": ["Spin–orbit coupling is left out, which can move the gradients at and beside Au. In our tests it moved some heavy elements' by next to nothing, and Bi's in Bi₂Se₃ by over half."], "structure": {"cell": {"a": 15.699, "b": 8.274, "c": 4.389}, "sites": [["Au", "2a", 0, 0, 0], ["Au", "2c", 0.25, 0.2894, 0.1711], ["Au", "4d", 0.1264, 0.6498, 0.5864], ["Se", "2c", 0.25, 0.5877, 0.2377], ["Se", "2c", 0.25, 0.9909, 0.1667], ["Se", "4d", 0.0059, 0.7012, 0.9535], ["Se", "4d", 0.1186, 0.3492, 0.6431], ["Se", "4d", 0.1292, 0.9493, 0.5111]], "relaxed_in": "r²SCAN", "starting_structure": "a guess, made by putting other elements into another crystal's structure, and relaxing or resizing it with learned potentials"}, "values": {"sites": {"Au1": {"isomer_shift_mm_per_s": null, "quadrupole_splitting_mm_per_s": -3.16, "Vzz_1e21_V_per_m2": -29.7, "asymmetry": 0.19, "Vzz_axis": "along b (towards a neighbouring Se)"}, "Au2": {"isomer_shift_mm_per_s": null, "quadrupole_splitting_mm_per_s": -3.41, "Vzz_1e21_V_per_m2": -32.1, "asymmetry": 0.11, "Vzz_axis": "along b (towards a neighbouring Se)"}, "Au3": {"isomer_shift_mm_per_s": null, "quadrupole_splitting_mm_per_s": 2.35, "Vzz_1e21_V_per_m2": 21.2, "asymmetry": 0.52, "Vzz_axis": "at 87° to its shortest bond (to Se)"}}}, "ground_state": {"method": "r²SCAN", "program": "dft", "energy_above_hull_meV_per_atom": 34, "magnetic_order": "none"}, "notes_on_the_results": {"notes": ["The parameters are for atoms at rest. Velocities are for the γ ray of 77.3 keV. The splitting has the sign of eQVzz, for the ground level's tabulated quadrupole moment Q of +547 mb (Stone, IAEA, INDC(NDS)-0833, 2021). A site's number counts its element's sites in the structure's order.", "At Au1 the isomer shift comes out as +0.57 mm/s.", "At Au2 the isomer shift comes out as +0.82 mm/s.", "At Au3 the isomer shift comes out as +1.80 mm/s.", "By Löwdin's projections in the DFT code, Au1's d orbitals hold 9.66 electrons, and dxy + dx²−y² − (dxz + dyz)/2 − dz² is +0.17, with z along the axis of Vzz; Au2's d orbitals hold 9.66 electrons, and dxy + dx²−y² − (dxz + dyz)/2 − dz² is +0.18, with z along the axis of Vzz; Au3's d orbitals hold 9.48 electrons, and dxy + dx²−y² − (dxz + dyz)/2 − dz² is −0.35, with z along the axis of Vzz. These counts move charge from anions to cations, so they compare only between sites with like neighbours, and to about 0.03 electron. A positive imbalance makes Vzz more positive, but uneven p orbitals, which aren't counted, often outweigh it.", "The isomer shift is against a source in Pt, from the density at the nucleus by a straight line that is fitted to the measured shifts of 12 sites. It misses those by nearly a fifth of their range, so the shift isn't given as a value."]}, "run_times": {"this_property": ["r²SCAN single point with electric field gradients (24 atoms, 330 k-points): 97 s on 16 vCPUs (Intel Xeon).", "r²SCAN single point with electric field gradients on a coarser k-mesh as a check (24 atoms, 180 k-points): 3.3 min on 4 vCPUs (Intel Xeon).", "r²SCAN single point (24 atoms, 180 k-points): 1.8 min on 16 vCPUs (Intel Xeon).", "Together these used 68 vCPU-minutes."]}}